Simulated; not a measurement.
{"fragment": "CH3N(CH)CH2", "formula": "C3H6N", "face": "RuAl(100)", "about": "Part of a network of reactions for the thermal atomic layer deposition of RuAl on itself. The slab was cut from the crystal at rev-vdW-DF2's lattice (a = 2.993 Å), and is 8.8 Å thick, with its lowest 57% of atoms held and Al outermost. In rev-vdW-DF2 it had the lowest surface energy of 8 endings of 5 low-index faces that aren't polar, each in its smallest cell, at chemical potentials midway between those of the film's equilibria with its two neighbouring solids. In rev-vdW-DF2's tests of this slab with Cl, CO and an adatom, a finer k-mesh than the energies' moved an energy of adsorption by up to 0.02 eV (0.9%), a wider cell (where the site was the same) by 0.02 eV (0.9%), and more held layers by 0.02 eV (1.2%), where the percentages are of those energies' mean size.", "method": "Plane-wave PAW DFT. rev-vdW-DF2 made the structures and vibrations, from starts that learned potentials proposed, and r²SCAN+rVV10, optB88-vdW and RPBE are single points on those structures. optB88-vdW is close kin to rev-vdW-DF2, so their agreement shows little, and RPBE has no dispersion, so it binds large fragments too weakly. A star marks what is adsorbed. Each fragment is alone in its cell on a clean face, where a film that grows is crowded and rough. Energies are electronic, with no zero-point energy unless they say so. The slab is Al48Ru36, with its lowest 48 atoms held, in a cell of 1.07 nm² by 27.5 Å, with a dipole correction. Its k-mesh is 2×2 shifted for structures and 3×3 for energies, which are extrapolated from a Gaussian smearing of 0.2 eV. Each energy had a search for lower electronic states. rev-vdW-DF2's also tested for a magnet, and the other methods have spin only where it found one. Free molecules and solids were relaxed in rev-vdW-DF2 too, in cells and meshes of their own, and each method has one cutoff for them and the slab. Atoms count as bonded within 1.22 times the sum of their covalent radii plus 0.1 Å, and hollows of different stacking aren't told apart. Wavenumbers are with the slab held still, so by the reduced mass the stretch of a bond to one of its atoms is too low, by up to about half where that atom is much the lighter.", "search": "The learned potential PET-MAD relaxed 112 starts, which were made by docking it at random sites. It then tried 64 changes to the lowest. Another learned potential relaxed 144 more starts. DFT relaxed 3 of the proposed structures.", "known_errors": ["Against 9 binding energies of H, O and small molecules on Ru, Rh and Ir, derived from measurements, the mean absolute error was 0.33 eV (29% of the mean size) in rev-vdW-DF2, 0.49 (43%) in r²SCAN+rVV10, 0.33 (29%) in optB88-vdW and 0.29 (25%) in RPBE. In rev-vdW-DF2, all of them were too strong. RPBE's error is mostly that of NH₃ and two alkanes, which it binds too weakly or not at all. In rev-vdW-DF2, 7 differences between them of over 0.2 eV (0.61 on average) were 25% off, and 100% had the right sign. So rev-vdW-DF2 missed our pass mark (0.2 eV and 25%, with differences under 50% off and 85% right in sign). Trends between faces are barely tested. No measured case had a halogen, a precursor or a large ligand, or was on Mo or a compound.", "A random 75 early fragments were searched again, about three times as hard and from another seed. In rev-vdW-DF2 that found a state over 0.1 eV lower (3% of a mean formation energy) in 6 of them, by at most 0.8 eV. The larger ones among them had had about 50 to 65 starts on PET-MAD, where later ones have 112."], "first_starts_that_became_something_else_on_PET-MAD": {"cyclo[CH2CHN(CH3)]*": 3}, "formation_energy_eV": {"reaction": "3 CH4(g) + NH3(g) → CH3N(CH)CH2* + 4.5 H2(g)", "rev-vdW-DF2": 2.92, "r²SCAN+rVV10": 3.42, "optB88-vdW": 2.84, "RPBE": 4.34, "range": "1.50 eV, 44% of their mean size (0.58 eV without RPBE)", "signs": "agree"}, "in_rev-vdW-DF2": {"bonded": "C to 3 Al and 1 Ru; N to 1 Al; C to 1 Al", "bonds_to_the_slab_Å": {"C1–Al(s)": [1.95, 2.34, 2.55], "C1–Ru(s)": [2.38], "N3–Al(s)": [2.06], "C4–Al(s)": [2.04]}, "own_bonds_Å": {"C1–N3": 1.5, "N3–C4": 1.5, "N3–C7": 1.48}, "bader_charge_e": -2.06, "bader_charges_e": {"C1": -0.77, "N3": -1.13, "C4": -0.32, "C7": 0.3}, "work_function_eV": {"clean": 3.36, "with_it": 3.3}, "d_band_centre_of_the_bonded_atoms_when_clean_eV": -1.24, "largest_move_of_a_slab_atom_Å": 0.19, "poses_and_their_eV_above_it_on_the_structures_mesh": [["C to 3 Al and 1 Ru; N to 1 Al; C to 1 Al", 0.0], ["C to 1 Al (×2)", 0.31]], "structure_Å": "C1 0.00 0.00 1.12; H2 0.88 0.23 1.79; N3 -1.23 0.49 1.81; C4 -1.07 1.96 2.06; H5 -0.26 2.09 2.81; H6 -2.01 2.35 2.51; C7 -1.51 -0.27 3.05; H8 -2.43 0.11 3.50; H9 -0.68 -0.15 3.76; H10 -1.63 -1.34 2.80; Ru(s) -0.24 0.52 -1.19; Al(s) -2.34 0.15 0.11; Al(s) 1.83 0.97 0.01; Al(s) 0.15 -1.66 0.10; Al(s) -0.71 2.65 0.19"}, "run_times": ["a search for a fragment's poses with the learned potential PET-MAD (94 atoms): 510 s on 16 vCPUs (AMD EPYC).", "relaxations with a learned potential, and not DFT (94 atoms): 16 s on one shared H100.", "rev-vdW-DF2 relaxation of a slab, 4 runs (84 to 94 atoms): 28 to 158 s each on 16 vCPUs (AMD EPYC).", "rev-vdW-DF2 single point on a slab, with a search for lower electronic states, 3 runs (84 to 94 atoms): 16 to 366 s each on 16 vCPUs (AMD EPYC).", "r²SCAN+rVV10 single point on a slab, with a search for lower electronic states, 2 runs (84 to 94 atoms): 105 to 207 s each on 16 vCPUs (AMD EPYC).", "optB88-vdW single point on a slab, with a search for lower electronic states, 2 runs (84 to 94 atoms): 30 to 65 s each on 16 vCPUs (AMD EPYC).", "RPBE single point on a slab, with a search for lower electronic states, 2 runs (84 to 94 atoms): 25 to 54 s each on 16 vCPUs (AMD EPYC).", "rev-vdW-DF2 force constants of an adsorbate by finite differences in the DFT code, 2 runs (94 atoms): 547 to 549 s each on 16 vCPUs (AMD EPYC)."]}